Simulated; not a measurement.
{"formula": "Rb2TlCaBr5", "space_group": "P4/mmm", "property": "band gap", "method": {"name": "HSE06, without phonons or spin–orbit coupling, but for the values that name the coupling", "program": "dft", "known_error": "In our tests on ten halides of Tl or Pb, HSE06 without spin–orbit coupling missed the measured gap by 0.3 eV on average, either way."}, "notes": ["The change that spin–orbit coupling makes to the gap is from HSE06 made self-consistent with it.", "In our tests on five halides of Tl or Pb, HSE06's gap with the coupling was 0.4 to 1.0 eV narrower than the measured one."], "values": {"band_gap_eV": 4.2, "gap_type": "direct", "valence_top_at": "R", "conduction_bottom_at": "R", "least_direct_gap_eV": 4.2, "band_gap_with_spin_orbit_eV": 3.87, "least_direct_gap_with_spin_orbit_eV": 3.87}, "structure": {"cell": {"a": 5.436, "c": 12.03}, "sites": [["Rb", "2g", 0, 0, 0.285], ["Tl", "1c", 0.5, 0.5, 0], ["Ca", "1d", 0.5, 0.5, 0.5], ["Br", "1a", 0, 0, 0], ["Br", "2e", 0, 0.5, 0.5], ["Br", "2h", 0.5, 0.5, 0.2615]], "relaxed_in": "r²SCAN+rVV10", "starting_structure": "a calculated one from the Alexandria database"}, "ground_state": {"method": "r²SCAN+rVV10", "program": "dft", "energy_above_hull_meV_per_atom": 89, "band_gap_eV": 3.63, "band_gap_with_spin_orbit_eV": 3.29, "magnetic_order": "none"}, "run_times": {"this_property": ["HSE06 single point with band energies, 2 runs (9 atoms): 9 s (18 k-points, bands at 1 k-point) and 13 s (16 k-points, bands at 2 k-points) on 16 vCPUs (Intel Xeon).", "HSE06+SOC single point with band energies (9 atoms, 18 k-points, bands at 1 k-point): 41 s on 16 vCPUs (Intel Xeon).", "Together these used 17 vCPU-minutes."]}}